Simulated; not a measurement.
{"formula": "Tl2CdNiF6", "space_group": "Fm-3m", "property": "Bader charges", "method": {"name": "r²SCAN+U (U = 2.4 eV on Ni), with Bader's analysis of the density", "program": "our DFT code", "known_error": "In our tests on over 100 crystals, our DFT code's and VASP's mean charges of an element differed by 0.01 e in the median, and by about 0.3 e at most, in perchlorates, where our DFT code's match a calculation with all the electrons."}, "notes": ["A Bader charge is not an oxidation state: in a salt it's usually smaller, and in an alloy it also counts how the atoms share the space.", "Our own script averages the atoms' charges, and gives any maximum of the density on a bond between two like atoms of a non-metal or metalloid to those atoms.", "The values leave out spin–orbit coupling.", "The remaining notes are on the crystal's structure and ground state.", "In our tests on five chlorides and bromides, the gap in r²SCAN with a U was up to 1.5 eV too narrow. We have tested no fluoride, whose gap may be several eV too narrow.", "With spin–orbit coupling a gap in r²SCAN+U is usually too narrow, so it needn't be nearer the real one than the gap without.", "r²SCAN+U can choose the wrong magnetic order, or give one to a crystal that really has none."], "values": {"mean_charges_e": {"Tl": 0.89, "Cd": 1.5, "Ni": 1.5, "F": -0.8}, "mean_basin_volumes_Å3": {"Tl": 25.8, "Cd": 13.4, "Ni": 8.6, "F": 13.1}}, "structure": {"cell": {"a": 8.478}, "sites": [["Tl", "8c", 0.25, 0.25, 0.25], ["Cd", "4a", 0, 0, 0], ["Ni", "4b", 0.5, 0.5, 0.5], ["F", "24e", 0.2623, 0, 0]], "relaxed_in": "r²SCAN+U (U = 2.4 eV on Ni)", "starting_structure": "a calculated one from the Alexandria database"}, "ground_state": {"method": "r²SCAN+U", "program": "our DFT code", "energy_above_hull_meV_per_atom": 0, "magnetic_order": "antiferromagnetic"}, "run_times": {"this_property": ["Our DFT code, r²SCAN+U single point with Bader charges (20 atoms, 216 k-points, spin-polarised): 14 s on 16 vCPUs (AMD EPYC)."]}}